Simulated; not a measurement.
{"formula": "K2GeTe3", "space_group": "P-1", "property": "Bader charges", "method": {"name": "r²SCAN+rVV10, with Bader's analysis of the density", "program": "our DFT code", "known_error": "In our tests on over 100 crystals, our DFT code's and VASP's mean charges of an element differed by 0.01 e in the median, and by about 0.3 e at most, in perchlorates, where our DFT code's match a calculation with all the electrons."}, "notes": ["Sites are numbered by element in the order of the structure's list, and are given only where an element's atoms differ by 0.05 e or more.", "A Bader charge is not an oxidation state: in a salt it's usually smaller, and in an alloy it also counts how the atoms share the space.", "Our own script averages the atoms' charges, and gives any maximum of the density on a bond between two like atoms of a non-metal or metalloid to those atoms.", "The values leave out spin–orbit coupling.", "The remaining notes are on the crystal's structure and ground state.", "Without spin–orbit coupling, a narrow gap in r²SCAN+rVV10 of a compound of Sb, Te, Hg or Tl can be too wide as well as too narrow.", "With spin–orbit coupling a gap in r²SCAN+rVV10 is usually too narrow, so it needn't be nearer the real one than the gap without."], "caution": "The crystal's structure or ground state is in some doubt; see the notes after the results.", "structure": {"cell": {"a": 7.129, "b": 7.667, "c": 9.295, "alpha": 74.72, "beta": 75.84, "gamma": 67.72}, "sites": [["K", "2i", 0.1401, 0.2071, 0.0891], ["K", "2i", 0.363, 0.521, 0.3237], ["Ge", "2i", 0.3495, 0.0591, 0.6837], ["Te", "2i", 0.1522, 0.4067, 0.7063], ["Te", "2i", 0.272, 0.9615, 0.4518], ["Te", "2i", 0.3514, 0.7978, 0.9192]], "relaxed_in": "r²SCAN+rVV10", "starting_structure": "a calculated one from the Open Quantum Materials Database"}, "values": {"mean_charges_e": {"K": 0.8, "Ge": 0.45, "Te": -0.69}, "charges_of_unlike_sites_e": {"Te1": -0.78, "Te2": -0.51, "Te3": -0.78}, "mean_basin_volumes_Å3": {"K": 23.3, "Ge": 20.9, "Te": 52.1}}, "ground_state": {"method": "r²SCAN+rVV10", "program": "our DFT code", "energy_above_hull_meV_per_atom": 22, "magnetic_order": "none"}, "notes_on_the_results": {"notes": ["The remaining notes are on the crystal's structure and ground state.", "The crystal lies 22 meV per atom above another structure of this formula, one built by analogy with a form of K₂SnTe₃, in space group Cmce."]}, "run_times": {"this_property": ["Our DFT code, r²SCAN+rVV10 single point with Bader charges (12 atoms, 100 k-points): 16 s on 16 vCPUs (Intel Xeon)."]}}